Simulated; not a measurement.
{"formula": "C10H12MnN2O8S2", "space_group": "P2_1/c", "property": "magnetic ordering temperature, exchange couplings and magnons", "method": {"name": "r²SCAN+rVV10 fit to collinear orders' energies, with a classical Monte Carlo", "program": "The DFT code and UppASD 6.0.2", "known_error": "On insulators in our tests, it came within a quarter of the measured ordering temperature for 8 of 17, and was mostly too high."}, "notes": ["These values belong to the calculated collinear order, which may well not be the real one, and another order would have others.", "The couplings are from the energies of collinear orders, with the relaxed crystal held. 11 runs were made, in cells of up to 140 atoms. The k-meshes have 8 to 18 points.", "The model leaves out anisotropy, which can hold a collinear order against a small gain.", "The Curie–Weiss temperature is much rougher than an ordering temperature, and can have the wrong sign where couplings compete.", "A coupling's neighbours are the number of such pairs that an atom of its first site has, on average.", "With the same couplings, quantum spins S would have mean-field and Curie–Weiss temperatures (S + 1)/S times as large as these classical ones.", "For Cr, Mn, Fe and Ni, r²SCAN's couplings are about 1.2 to 2.2 times too strong (judging by Alaei et al., arXiv:2504.15764). Classical spins order too low, which partly hides that in the temperature.", "The remaining notes are on the crystal's structure and ground state.", "Without a U, the gap in r²SCAN+rVV10 of a compound with moments on an open d shell can be several times too narrow.", "r²SCAN+rVV10 can choose the wrong magnetic order, or give one to a crystal that really has none."], "caution": "The crystal's structure or ground state is in some doubt; see the notes after the results.", "structure": {"cell": {"a": 7.616, "b": 12.979, "c": 6.978, "beta": 94.98}, "sites": [["N", "4e", 0.2023, 0.1174, 0.1149], ["H", "4e", 0.0265, 0.2371, 0.0609], ["H", "4e", 0.1158, 0.6627, 0.7231], ["H", "4e", 0.1438, 0.5696, 0.8628], ["H", "4e", 0.2467, 0.1245, 0.6334], ["H", "4e", 0.397, 0.0088, 0.179], ["H", "4e", 0.4403, 0.675, 0.7656], ["Mn", "2a", 0, 0, 0], ["C", "4e", 0.1624, 0.2181, 0.1047], ["C", "4e", 0.2858, 0.2046, 0.6454], ["C", "4e", 0.3685, 0.0906, 0.1703], ["C", "4e", 0.4583, 0.2323, 0.7012], ["C", "4e", 0.5008, 0.6635, 0.2848], ["O", "4e", 0.0698, 0.5944, 0.7501], ["O", "4e", 0.1888, 0.7157, 0.1442], ["O", "4e", 0.2173, 0.5786, 0.3849], ["O", "4e", 0.297, 0.5465, 0.0601], ["S", "4e", 0.2832, 0.6232, 0.2112]], "relaxed_in": "r²SCAN+rVV10", "starting_structure": "a measured one from the Crystallography Open Database"}, "values": {"curie_temperature_K": null, "mean_field_temperature_K": null, "curie_weiss_temperature_K": 0.5, "model_keeps_the_order": false, "magnon_bandwidth_meV": null, "mean_spins_with_what_they_induce_μB": {"Mn": 5.0}, "chief_couplings": [{"pair": "Mn–Mn", "distance_Å": 6.98, "neighbours": 2, "J_meV": -0.01}, {"pair": "Mn–Mn", "distance_Å": 7.37, "neighbours": 4, "J_meV": -0.01}, {"pair": "Mn–Mn", "distance_Å": 7.62, "neighbours": 2, "J_meV": 0.1}]}, "ground_state": {"method": "r²SCAN+rVV10", "program": "dft", "energy_above_hull_meV_per_atom": 204, "magnetic_order": "ferromagnetic", "kind_of_order_is_decided_in_this_method": false}, "notes_on_the_results": {"notes": ["They are fitted to E = −Σ J e·e over pairs of unit vectors, so a positive J favours parallel spins. There are 3 couplings, out to 7.6 Å, which take in those of longer bonds. The fit misses the energies by 0.00 meV per spin, where those energies span 0.24 meV per spin.", "All of one atom's couplings add up to: Mn +0.13 meV.", "Cooled in UppASD, the model ends in a spiral with a period of about 12 Å, 0.05 meV per spin below this order. That gain is 42.4% of the cooled state's energy. In that state the Mn–Mn pairs at 6.98 Å that are parallel in this order have a mean cosine of −0.81, and the Mn–Mn pairs at 7.37 Å that are parallel in this order have a mean cosine of −0.31.", "In a classical Monte Carlo (UppASD) the cooled state orders at 0.34 K, against 0.87 K in mean field. Since that state isn't the collinear order that was calculated, neither of its temperatures is given as a value.", "The remaining notes are on the crystal's structure and ground state.", "Its volume ends 6% smaller than in the measured structure from which it began. The calculation leaves out thermal and zero-point expansion.", "The magnetic order is undecided, since the lowest states are too close to rank with confidence."]}, "run_times": {"this_property": ["r²SCAN+rVV10 single point, 11 runs (spin-polarised): from 18 s (70 atoms, 18 k-points) to 41 s (140 atoms, 12 k-points) on 16 vCPUs, summing to 5.8 min.", "UppASD, classical Heisenberg Monte Carlo temperature scan with the model's ground state (2 spins and 8 couplings per cell, supercells of some thousands of spins): 40 s on 16 vCPUs (AMD EPYC).", "Together these used 1.7 vCPU-hours."]}}